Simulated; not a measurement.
{"formula": "HgGeS3", "space_group": "P-1", "property": "electric field gradients and quadrupole couplings", "method": {"name": "r²SCAN+rVV10", "program": "dft", "known_error": "These runs use's own PAW data, which differ from the ground state's."}, "notes": ["The gradients are for atoms at rest. Vzz is the tensor's principal value of largest size. A coupling is the size of eQVzz/h, for the isotope's tabulated quadrupole moment Q (Stone, IAEA, INDC(NDS)-0833, 2021). A site's number counts its element's sites in the structure's order.", "Spin–orbit coupling is left out, which can move the gradients at and beside Hg. In our tests it moved some heavy elements' by next to nothing, and Bi's in Bi₂Se₃ by over half.", "We haven't compared a gradient at Hg with measurement, so the known error doesn't cover it.", "The remaining notes are on the crystal's structure and ground state.", "The gap in r²SCAN+rVV10 is typically 20 to 30% too narrow, by our tests."], "caution": "The crystal's structure or ground state is in some doubt; see the notes after the results.", "structure": {"cell": {"a": 6.541, "b": 6.245, "c": 7.112, "alpha": 88.25, "beta": 91.54, "gamma": 55.14}, "sites": [["Hg", "2i", 0.3002, -0.1598, 0.165], ["Ge", "2i", 0.1013, 0.3288, 0.6798], ["S", "2i", 0.1117, 0.9733, 0.742], ["S", "2i", 0.2794, 0.3103, 0.4079], ["S", "2i", 0.2836, 0.3798, 0.9245]], "relaxed_in": "r²SCAN+rVV10", "starting_structure": "a calculated one from the Alexandria database"}, "values": {"sites": {"Hg": {"Vzz_1e21_V_per_m2": -64.6, "asymmetry": 0.18, "Vzz_axis": "towards a neighbouring S", "isotope": "201Hg", "quadrupole_coupling_size_MHz": 605, "highest_NQR_line_MHz": 304}, "Ge": {"Vzz_1e21_V_per_m2": 5.48, "asymmetry": 0.44, "isotope": "73Ge", "quadrupole_coupling_size_MHz": 26.0, "highest_NQR_line_MHz": 4.26}, "S1": {"Vzz_1e21_V_per_m2": -17.9, "asymmetry": 0.49, "isotope": "33S", "quadrupole_coupling_size_MHz": 30.1, "highest_NQR_line_MHz": 15.6}, "S2": {"Vzz_1e21_V_per_m2": -16.5, "asymmetry": 0.54, "isotope": "33S", "quadrupole_coupling_size_MHz": 27.7, "highest_NQR_line_MHz": 14.5}, "S3": {"Vzz_1e21_V_per_m2": -18.3, "asymmetry": 0.46, "isotope": "33S", "quadrupole_coupling_size_MHz": 30.7, "highest_NQR_line_MHz": 15.9}}}, "ground_state": {"method": "r²SCAN+rVV10", "program": "dft", "energy_above_hull_meV_per_atom": 15, "magnetic_order": "none"}, "notes_on_the_results": {"notes": ["The remaining notes are on the crystal's structure and ground state.", "The crystal's relaxation moved far from the starting structure."]}, "run_times": {"this_property": ["r²SCAN+rVV10 single point with electric field gradients (10 atoms, 180 k-points): 33 s on 4 vCPUs (Intel Xeon)."]}}